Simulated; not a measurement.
{"formula": "C18H15CrNO3", "space_group": "P-1", "property": "point defect", "of": {"defect": "N vacancy"}, "method": {"name": "DD-RSH-CAM supercell at one k-point, with the atoms held where r²SCAN+rVV10 left them after a search in PBEsol, and corrected for its size", "program": "VASP 6.6.1, with our DFT code for the band gap and the permittivities, and pydefect 0.10.1 for the correction", "known_error": "Seven anion vacancies' levels were 0.2 eV from measured ones on average."}, "notes": ["Charges from +3 to −1 were calculated, in a supercell of 152 atoms whose images lie 10.8 Å apart. There, at one mean-value k-point, away from Γ, VASP relaxed 15 defect structures with PBEsol, and then, with r²SCAN+rVV10, the best at each charge that the defect held. A relaxation stops, often at its first step in the second functional, once it is predicted to gain under 4 meV more in the first or 8 meV in the second, and that gain is counted. One that runs out of steps may have up to 50 meV left. The size correction (after Kumagai and Oba) uses a static permittivity of 3.2 to 3.6 by axis.", "VASP then ran DD-RSH-CAM on three of the defect's structures and on the perfect cell, with the atoms held. Those are the states that were stable in r²SCAN or might become so, and the hybrid hasn't tested any other charge. The valence-band top is the perfect cell's highest level, moved by r²SCAN's step from its k-point to the true top, and the gap of 5.8 eV is DD-RSH-CAM's by our DFT code. DD-RSH-CAM's share of exact exchange falls from 100% at short range to 34% at long range, which is the inverse of the crystal's electronic permittivity, and is half way between at 0.4 Å. Where a band edge is made of d levels whose shell isn't full, DD-RSH-CAM's gap can be far too wide: by 1 to 3 eV in the monoxides from MnO to NiO (Liu et al., 2020, J. Phys.: Condens. Matter 32, 015502). In our tests it is 0.7 eV too wide in TiO₂, whose shell is empty, and in LiCoO₂, whose cobalt has no moment, it is 6.5 eV where HSE06 gives 4.2.", "Only the nearest neighbours are listed, so longer bonds may be left out.", "The remaining notes are on the crystal's structure and ground state.", "In a crystal of molecules, the gap in r²SCAN+rVV10 was typically 35 to 45% narrower than by G₀W₀ in our tests."], "caution": "Some of these results are doubtful; see the notes after them.", "structure": {"cell": {"a": 7.853, "b": 10.054, "c": 10.762, "alpha": 92.39, "beta": 110.73, "gamma": 107.06}, "sites": [["N", "2i", 0.0404, 0.3791, 0.2054], ["H", "2i", 0.0699, 0.9368, 0.4097], ["H", "2i", 0.0721, 0.1541, 1.0163], ["H", "2i", 0.1019, 0.6754, 0.0205], ["H", "2i", 0.0969, 0.0255, 0.8231], ["H", "2i", 0.117, 0.8557, 0.6132], ["H", "2i", 0.1569, 0.3247, 0.576], ["H", "2i", 0.1826, 0.8096, 0.8476], ["H", "2i", 0.2481, 0.7647, 0.449], ["H", "2i", 0.2201, 0.5085, 0.0619], ["H", "2i", 0.2597, 0.559, 0.7944], ["H", "2i", 0.2844, 0.3914, 0.8501], ["H", "2i", 0.35, 0.5381, 0.519], ["H", "2i", 0.4333, 0.6547, 0.3543], ["H", "2i", 0.4261, 0.6616, 0.1187], ["H", "2i", 0.4201, 0.3746, 0.2122], ["Cr", "2i", 0.292, 0.9383, 0.2351], ["C", "2i", 0.0058, 0.1729, 0.9147], ["C", "2i", 0.0201, 0.1004, 0.8066], ["C", "2i", 0.0285, 0.7603, 0.6321], ["C", "2i", 0.0636, 0.7353, 0.7633], ["C", "2i", 0.0733, 0.8768, 0.3253], ["C", "2i", 0.0955, 0.7295, 0.1069], ["C", "2i", 0.1221, 0.3393, 0.4718], ["C", "2i", 0.1744, 0.7801, 0.3476], ["C", "2i", 0.1859, 0.4744, 0.3056], ["C", "2i", 0.1878, 0.7059, 0.238], ["C", "2i", 0.2308, 0.4587, 0.4404], ["C", "2i", 0.3004, 0.6036, 0.2661], ["C", "2i", 0.359, 0.0306, 0.1084], ["C", "2i", 0.3459, 0.4902, 0.82], ["C", "2i", 0.3534, 0.5651, 0.1482], ["C", "2i", 0.3786, 0.1107, 0.3365], ["C", "2i", 0.468, 0.075, 0.6944], ["C", "2i", 0.4789, 0.4748, 0.1829], ["O", "2i", 0.3164, 0.0875, 0.6493], ["O", "2i", 0.4058, 0.0954, 0.0324], ["O", "2i", 0.434, 0.2221, 0.4]], "relaxed_in": "r²SCAN+rVV10", "starting_structure": "a measured one from the Crystallography Open Database"}, "values": {"host_band_gap_eV": 5.76, "stable_charges": [0, -1], "further_charges_may_be_stable": true, "transition_levels": [{"charges": "0/-1", "above_valence_band_eV": 3.5, "below_conduction_band_eV": 2.27}]}, "ground_state": {"method": "r²SCAN+rVV10", "program": "our DFT code", "energy_above_hull_meV_per_atom": 273, "magnetic_order": "none"}, "notes_on_the_results": {"notes": ["A charge of +1 isn't counted, since its last carriers may belong to the host, and stay near the defect only in so small a cell. But it may be a real state of the defect.", "As the Fermi level rises through the gap, the defect's charge seems to go from +1 to 0, then −1. (+1/0) isn't settled, and came out 0.08 eV above the valence-band top and 5.69 eV below the conduction-band bottom. (0/−1) lies 3.50 eV above the valence-band top and 2.27 eV below the conduction-band bottom.", "Counting from the valence-band top, the study from r²SCAN+rVV10's energies, in HSE06's gap of 4.0 eV, has (0/−1) at 2.36 eV. That puts (0/−1) 1.62 eV below HSE06's conduction-band bottom.", "At a charge of +1, one H atom nearby moves 1.6 Å, into the empty site, and then has 1 C at 1.08 Å, and two C have formed a bond of 1.48 Å. At a charge of 0, with one unpaired electron and 78% of the atoms' spin on three C, one H atom nearby moves 1.6 Å, into the empty site, and then has 1 C at 1.08 Å, and two C have formed a bond of 1.47 Å. At a charge of −1, one H atom nearby moves 1.4 Å towards the site, and then has 1 C at 1.08 Å, and two C have formed a bond of 1.42 Å.", "At a charge of +1, DD-RSH-CAM leaves a force of 2.1 eV/Å, net of any in the perfect cell, on an atom, so that state might gain up to some tenths of an eV by relaxing.", "The remaining notes are on the crystal's structure and ground state.", "Its volume ends 5% smaller than in the measured structure from which it began. The calculation leaves out thermal and zero-point expansion."]}, "run_times": {"this_property": ["Our DFT code, r²SCAN DFPT permittivity and Born charges with their ground state (76 atoms, 18 k-points, further k-points of its own for the field's response): 57 s on 16 vCPUs (Intel Xeon).", "Our DFT code, RPA@r²SCAN dielectric matrix at one q-point with its ground state (76 atoms, 1 k-point, 3,127 empty bands, 100 eV screening cutoff): 3.4 min on 16 vCPUs (Intel Xeon).", "Our DFT code, DD-RSH-CAM single point (76 atoms, 12 k-points): 6.3 min on 32 vCPUs (Intel Xeon).", "Our DFT code, DD-RSH-CAM's screened stand-in single point with band energies (76 atoms, 12 k-points, bands at 3 k-points): 7.8 min on 32 vCPUs (Intel Xeon).", "Our DFT code, r²SCAN single point, 2 runs (76 atoms): 13 s (18 k-points) and 30 s (60 k-points) on 16 vCPUs (Intel Xeon).", "Our DFT code, r²SCAN single point with band energies, 3 runs (76 atoms): from 33 s (18 k-points, bands at 30 k-points) to 82 s (18 k-points, bands at 96 k-points) on 16 vCPUs (Intel Xeon), summing to 2.5 min.", "Our DFT code, HSE06 single point with band energies (76 atoms, 12 k-points, bands at 2 k-points): 4.7 min on 32 vCPUs (Intel Xeon).", "Our DFT code, r²SCAN DFPT Γ-point phonons, permittivity and Born charges with their ground state (76 atoms, 18 k-points, further k-points of its own for the field's response): 5.8 min on 16 vCPUs (Intel Xeon).", "pydefect, finite-size charge corrections, 17 runs: 2 to 4 s each on 4 vCPUs, summing to 44 s.", "Its runs, timed or not, include those on the perfect crystal, and the semilocal search for the defect's structures."]}}